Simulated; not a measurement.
{"formula": "Mg7Ag", "space_group": "I4/mmm", "property": "optical response and colour of a metal", "method": {"name": "r²SCAN", "program": "dft", "known_error": "In our tests on 21 metals, its reflectance near 633 nm missed the measured one by 4 percentage points in the median, but by 19 to 28 in copper, TiN and AuAl₂, and in an earlier test by 38 in VN."}, "notes": ["The spectrum is that of independent particles, without local fields or spin–orbit coupling. The free electrons' damping isn't calculated, but taken as 0.1 eV. The transitions between bands are smeared by 0.1 eV, and their lifetimes, which would smooth peaks and dips, are left out.", "A reflectance is a flat surface's at normal incidence, and the colour is that of its mirror reflection in daylight. They and ε are means over polarisations. The film is free-standing and has that mean ε, and the sunlight is AM1.5G. The sphere is far smaller than the wavelength, and a value for a range is a mean over photon energy.", "The lowest plasmon is taken as the first energy at which ε₁ rises through zero with an ε₂ under 2, or under 5 if that zero is sharp. The strongest peak of energy loss can lie far higher. Over 8 eV ε₁ often grazes zero, so the plasmon can be many eV wide, and another zero could have counted. Its energy hasn't been tested against measurement."], "values": {"unscreened_plasma_energy_of_free_electrons_eV": 7.68, "polarisation_of_plasmon_and_onset": "none, as they are those of the mean ε", "lowest_plasmon_eV": 10.49, "interband_onset_eV": null, "reflectance_percent": {"450 nm": 90, "550 nm": 90, "633 nm": 90, "650 nm": 90}, "permittivity_at_633_nm": {"ε1": -30, "ε2": 9.4}, "interband_ε2": {"0.5 eV": 50, "0.75 eV": 72, "1 eV": 62, "1.25 eV": 31, "1.5 eV": 19, "2 eV": 8.0, "3 eV": 2.2, "5 eV": 0.62}, "plasmonic_quality_−ε1/ε2_at_633_nm": 3.2, "colour_CIELAB": {"L*": 96, "a*": 0, "b*": 0, "C*": 0}, "sunlight_absorbed_by_an_opaque_piece_percent": 11, "daylight_through_a_10_nm_film_percent": 25, "width_of_hyperbolic_range_eV": 0.0, "absorption_of_a_small_sphere_in_water_um2_per_um3": {"400 to 700 nm": 5.2, "700 to 1350 nm": 1.2}, "mean_interband_ε2_from_800_to_2500_nm": 47}, "structure": {"cell": {"a": 4.42, "c": 17.427}, "sites": [["Mg", "2a", 0, 0, 0], ["Mg", "4e", 0, 0, 0.2484], ["Mg", "8g", 0, 0.5, 0.1181], ["Ag", "2b", 0, 0, 0.5]], "relaxed_in": "r²SCAN", "starting_structure": "a calculated one from the Alexandria database"}, "ground_state": {"method": "r²SCAN", "program": "dft", "energy_above_hull_meV_per_atom": 48, "magnetic_order": "none"}, "notes_on_the_results": {"notes": ["With the transitions between bands, the lowest plasmon lies at 10.49 eV, where the mean ε₁ rises through zero and ε₂, with the free electrons' part, is 0.31.", "Up to 8 eV, the mean ε₂ of the transitions between bands has local peaks of 83 at 0.8 eV and 0.81 at 5.5 eV. It is already over 1 at 0.3 eV, the lowest energy that is looked at, so no onset is given. But it falls under 1 higher up. Counting only energies below 5 eV, it stays there longest from 4.18 eV, and that stretch lasts up to 19 eV, as far as is looked. A clear window, in which it stays under 1 just above the plasmon, is looked for only where the plasmon lies under 5 eV.", "Between 0.5 and 5 eV, a small sphere of it in water absorbs with its most prominent peak at 4.97 eV, where its cross-section for each volume is 793 μm² per μm³ and ε is −3.5 + 0.62i. The sphere's plasmon needs ε₁ near −3.5 and a small ε₂."]}, "run_times": {"this_property": ["r²SCAN single point with independent-particle optics (8 atoms, 400 k-points, 200-point k-mesh for the optics, 97 bands, k·p interpolation between the k-points): 55 s on 4 vCPUs (AMD EPYC)."]}}